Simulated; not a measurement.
{"formula": "CaTi2SnO6", "space_group": "Amm2", "property": "elastic stiffness", "method": {"name": "r²SCAN, from the stresses under strains of about 1% with the atoms relaxed, at 0 K", "program": "dft", "known_error": "In our tests of r²SCAN on semiconductors and insulators without moments, the bulk modulus was typically 6% from the measured one (167 crystals), and the shear modulus 4%, mostly too high (57)."}, "notes": ["The constants are the independent ones, in Voigt's notation, with x along a and y in the plane of a and b.", "The first three moduli are a polycrystal's, as Hill's means of Reuss's and Voigt's bounds, and they give the sound speeds and the Debye temperature. The hydrostatic bulk modulus is a single crystal's, in the limit of zero pressure. The minimum conductivity is Cahill's estimate of what vibrations alone would carry in the same solid fully disordered, at high temperature, and isn't the crystal's.", "An elastically stable crystal can still have unstable vibrations.", "The values leave out spin–orbit coupling.", "The remaining notes are on the crystal's structure and ground state.", "The gap in r²SCAN is typically 20 to 30% too narrow, by our tests."], "structure": {"cell": {"a": 3.711, "b": 7.502, "c": 9.218}, "sites": [["Ca", "2a", 0, 0, 0], ["Ti", "4e", 0.5, 0.2485, 0.281], ["Sn", "2a", 0, 0, 0.4975], ["O", "2b", 0.5, 0, 0.366], ["O", "2b", 0.5, 0, 0.8191], ["O", "4d", 0, 0.2383, 0.3482], ["O", "4e", 0.5, 0.1964, 0.0974]], "relaxed_in": "r²SCAN", "starting_structure": "a calculated one, made by putting other elements into a structure from the Materials Project or the Crystallography Open Database and relaxing it with the learned potential PET-OMat"}, "values": {"bulk_modulus_GPa": 95.1, "shear_modulus_GPa": 52.8, "young_modulus_GPa": 134, "poisson_ratio": 0.27, "elastically_stable": true, "elastic_constants_GPa": {"C11": 208, "C12": 100, "C13": 75.5, "C22": 226, "C23": 56.2, "C33": 85.4, "C44": 42.5, "C55": 54.6, "C66": 100}, "density_g_per_cm3": 4.54, "hydrostatic_bulk_modulus_GPa": 81.1, "bulk_modulus_bounds_GPa": [81.1, 109], "shear_modulus_bounds_GPa": [46.9, 58.7], "universal_anisotropy_index": 1.6, "bulk_over_shear_modulus": 1.8, "young_moduli_along_x_y_z_GPa": [128, 171, 55.8], "linear_compressibilities_along_x_y_z_per_TPa": [0.19, 1.76, 10.4], "longitudinal_sound_speed_km_per_s": 6.04, "transverse_sound_speed_km_per_s": 3.41, "mean_sound_speed_km_per_s": 3.79, "debye_temperature_K": 482, "minimum_lattice_thermal_conductivity_W_per_m_K": 1.3}, "ground_state": {"method": "r²SCAN", "program": "dft", "energy_above_hull_meV_per_atom": 39, "magnetic_order": "none"}, "run_times": {"this_property": ["r²SCAN relaxation in a fixed cell for the elastic constants, 6 runs (10 atoms, 128 k-points): from 12 s (5 steps) to 18 s (6 steps) on 16 vCPUs, summing to 87 s.", "r²SCAN relaxation in a fixed cell for the elastic constants (10 atoms, 128 k-points, 2 steps): 12 s on 4 vCPUs (Intel Xeon 6975P-C).", "Together these used 24 vCPU-minutes."]}}